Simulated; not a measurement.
{"formula": "RbPuVF6", "space_group": "Imma", "property": "relaxed structure and formation energy", "method": {"name": "r²SCAN+U (U = 1 eV on Pu and 1 eV on V)", "program": "dft", "known_error": "On 18 oxides and halides of Np and Pu in our tests, each left out of the fit of its elements' energies, it missed measured formation enthalpies by 0.04 eV per atom on average, but, partly against estimated enthalpies, it put some halides 0.05 to 0.27 too low."}, "notes": ["A learned potential took the relaxation's first steps, and DFT finished it. No distortion of lower symmetry was looked for, except any that an order of spins or orbitals brings, so the crystal may be unstable against one.", "The values with spin–orbit coupling rest on a further run, with no atom moved and the spins started along c. All the others leave it out.", "The hull is built from a list of measured and predicted phases of these elements, in the same method. Most of those were relaxed by a learned potential and then loosely by DFT, which in a few left the potential's cell as it was.", "The energies of the metals with a U, and of O₂, F₂ and Cl₂, each have a shift that is fitted to measured formation enthalpies.", "In our tests on fluorides of Cr and Co, the method favoured the metal's higher valence by about 0.2 eV per metal atom, which bears on the energy above the hull.", "The density takes Pu's mass number as 244.", "A label such as F1 counts that element's sites, in the structure's order.", "The formation energy is relative to bcc Rb, Pu's fitted energy, V's fitted energy and F₂'s fitted energy.", "Our list of phases has no other structure of this formula, so none was compared.", "The moments on plutonium are the spins alone, without the orbital moment, which opposes the spin and is usually as large or larger. The real moments on plutonium, and their order, may be quite different, or they may vanish. With five 5f electrons plutonium's real moment is about 1 μB at most, and with six it is zero, so a larger spin here doesn't mean a larger real moment.", "Plutonium has no stable isotope, so this crystal is radioactive.", "Its gap is called direct or indirect in the zone of the magnetic cell, which is twice as large as the crystal's primitive cell and folds its bands.", "The formation energy isn't corrected for spin–orbit coupling.", "In our tests on five chlorides and bromides, the gap in r²SCAN with a U was up to 1.5 eV too narrow. We have tested no fluoride, whose gap may be several eV too narrow.", "r²SCAN+U can choose the wrong magnetic order, or give one to a crystal that really has none."], "caution": "Some of these results are doubtful; see the notes after them.", "values": {"formation_energy_eV_per_atom": -3.497, "energy_above_hull_meV_per_atom": 90, "band_gap_eV": 1.15, "gap_is_direct": true, "least_direct_gap_eV": 1.15, "density_g_per_cm3": 5.46, "volume_Å3_per_atom": 16.72, "magnetic_order": "antiferromagnetic", "kind_of_order_is_decided_in_this_method": false, "net_moment_μB_per_formula_unit": 0.0, "band_gap_with_spin_orbit_eV": 1.39, "dimensions_of_bonding": 3, "is_polar": false, "nearest_neighbours_Å": {"V–F": 2.07, "Pu–F": 2.32, "Rb–F": 2.96}, "neighbours": {"Rb": "11 F (9 at 2.96 to 3.16 and 2 at 3.66 Å)", "Pu": "8 F (2 at 2.32, 4 at 2.38 and 2 at 2.54 Å)", "V": "6 F (4 at 2.07 and 2 at 2.08 Å) [VF₆ octahedron, angles 75 to 105°]", "F1": "2 V at 2.08 Å (122° apart) and 2 Pu at 2.54 Å", "F2": "2 Pu at 2.32 Å (116° apart) and 3 Rb (1 at 3.16 and 2 at 3.66 Å)", "F3": "1 V at 2.07 Å, 1 Pu at 2.38 Å and 2 Rb at 2.96 and 3.05 Å"}, "shortest_distances_of_other_pairs_Å": {"V–V": 3.64, "Pu–V": 3.75, "Rb–V": 3.92, "Pu–Pu": 3.94}, "lowest_mixture_of_other_formulas": [{"formula": "RbVF3", "space_group": "Pm-3m", "share_of_atoms": 0.556, "formation_energy_eV_per_atom": -3.074, "structure_is_from": "the Materials Project"}, {"formula": "PuF3", "space_group": "P6_3cm", "share_of_atoms": 0.444, "formation_energy_eV_per_atom": -4.229, "structure_is_by_analogy": true}], "energy_above_that_mixture_meV_per_atom": 90}, "structure": {"cell": {"a": 7.289, "b": 7.884, "c": 10.474}, "sites": [["Rb", "4e", 0, 0.25, 0.5818], ["Pu", "4a", 0, 0, 0], ["V", "4c", 0.25, 0.25, 0.25], ["F", "4e", 0, 0.25, 0.1536], ["F", "4e", 0, 0.25, 0.8832], ["F", "16j", 0.2264, 0.059, 0.3841]], "relaxed_in": "r²SCAN+U (U = 1 eV on Pu and 1 eV on V)", "before_relaxation": {"source": "a calculated one from the Alexandria database", "space_group": "Imma", "cell": {"a": 7.481, "b": 7.908, "c": 10.667}, "sites": [["Rb", "4e", 0, 0.25, 0.5868], ["Pu", "4a", 0, 0, 0], ["V", "4c", 0.25, 0.25, 0.25], ["F", "4e", 0, 0.25, 0.1589], ["F", "4e", 0, 0.25, 0.8865], ["F", "16j", 0.2326, 0.0559, 0.3846]]}}, "notes_on_the_results": {"notes": ["Through its 8 F, Pu shares edges with 2 Pu and 4 V. Through its 6 F, V shares edges with 4 Pu, and corners with 2 V (V–F–V 122°). That count leaves out Rb.", "The magnetic order is undecided, since the lowest states are too close to rank with confidence.", "The gap depends on the order: in r²SCAN+U and on the same k-points, another state, with a net moment of 5.0 μB per formula unit, has a gap that is 0.07 eV narrower.", "Occupations of the f and d shells' natural orbitals, out of 1 for each spin, with U = 1 eV on Pu and 1 eV on V: Pu, majority 1.00, 0.99 × 4, 0.06, 0.05 and minority 0.05, 0.03, 0.02 × 3, 0.01 × 2; V, majority 1.00 × 2, 0.96, 0.12, 0.11 and minority 0.11, 0.09, 0.04, 0.03 × 2. These 5f orbitals are found without spin–orbit coupling, which would mix them, so the real states are combinations of them.", "The electrons with a U may settle in several states, and this is the lowest that a search found in this cell.", "Its band edges weren't searched for again with spin–orbit coupling, so its gap with that may be too wide."]}, "run_times": {"relaxation_and_ground_state": ["The learned potential PET-OMat, first guess at the structure, which DFT may not use (18 atoms): 8 s on 4 vCPUs (Intel Xeon).", "r²SCAN+U single point, 9 runs (spin-polarised): from 18 s (18 atoms, 48 k-points, light settings) to 30 s (36 atoms, 12 k-points, light settings) on 4 vCPUs (AMD EPYC), summing to 3.5 min.", "r²SCAN+U single point, 12 runs (spin-polarised): from 21 s (18 atoms, 48 k-points, light settings) to 2.1 min (36 atoms, 72 k-points) on 16 vCPUs (Intel Xeon), summing to 10 min.", "r²SCAN+U search for the lowest filling of the orbitals, 2 runs (spin-polarised, light settings): 17 s (18 atoms, 2×2×2 k-mesh) and 17 s (36 atoms, 4 k-points) on 4 vCPUs (AMD EPYC).", "r²SCAN+U relaxation, 3 runs (spin-polarised): from 51 s (18 atoms, 4×4×4 k-mesh, 2 steps) to 13 min (36 atoms, 72 k-points, 5 steps) on 16 vCPUs (Intel Xeon), summing to 16 min.", "r²SCAN+U single point with band energies, 3 runs (36 atoms, spin-polarised): from 90 s (18 k-points, bands at 14 k-points) to 3.1 min (72 k-points, bands at 44 k-points) on 16 vCPUs, summing to 6.8 min.", "r²SCAN+U+SOC single point with band energies (36 atoms, 18 k-points, bands at 14 k-points): 5.7 min on 16 vCPUs (AMD EPYC).", "Together these used 10 vCPU-hours."]}}